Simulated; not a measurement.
{"material": "amorphous Y₀.₉Al₀.₁O₁.₅ on GaN", "family": "amorphous insulators on GaN and silicon carbide", "design": {"channel": "GaN", "host": "Y", "guest": "Al", "share": 0.1, "nitrogen": 0}, "what": "band alignment of amorphous Y₀.₉Al₀.₁O₁.₅ on GaN(0001)", "method": "The line-up is the mean of 10 stacks in r²SCAN, and the insulator's edges are the median of 6 vibrating cells in dielectric-dependent PBE0. All were quenched with the learned potential PET-MAD. The channel's edges are HSE06's, with spin–orbit coupling. The code is our DFT code, but for the channel's lattice and spin–orbit shift and the permittivity, which are VASP's. The interfaces are abrupt, with no interlayer. A stack has a gap if r²SCAN gives it over 0.3 eV at its one k-point. The others are averaged in, and the barriers are unsound if they are the majority. The optical permittivity is from r²SCAN in VASP.", "check_against_measurements": {"summary": "Barriers for holes were compared with 18 photoemission values from three groups, mostly of simple oxides on GaN. A change of insulator within one group's values was 0.63 eV off, against 1.03 eV for predicting no change, but among the metal oxides alone it was hardly better than predicting no change. Barriers for electrons failed the same check (1.6 eV off, no better than no change), and oxynitrides, the interface's own dipole and the other properties are unchecked.", "properties": {"barrier for holes": {"bar": "missed, with an error in a change of 0.63 eV, where 0.5 was allowed and predicting no change gives 1.03", "least_change_taken_as_resolved": "0.65 eV"}}, "failed": {"barrier for electrons": "an error in a change of 1.63 eV, against a bar of 0.50 and 1.60 for predicting no change"}}, "known_limit": "Against 12 measured cases on GaN and SiC, ten of this method's conduction edges were within about 0.8 eV, as often high as low. MgO's was about 3 eV too low, and that of an oxide of Al and Ti 1.5 eV too high. So a change in the barrier for electrons between insulators was no better than predicting none.", "caveats": ["By our own rule, a cell is partly crystallised if its cations' strongest Bragg peak is over half a perfect crystal's. Glassy ones have 0.15 to 0.4 of it, and some lie between.", "The hybrid's gaps of these glasses can miss those of real films by about 2 eV either way. Silica's is 9.9 eV against a measured 8.9 (Afanas'ev and Stesmans, 2000), and MgO's barriers on GaN are 2.3 eV for holes and 0.1 for electrons, against a measured 1.2 and 2.8 (Supardan and colleagues, 2019)."], "percent_of_stacks_with_a_gap": 100.0, "channel_gap_ev": 3.154, "values": {"electron_barrier_ev": 1.519, "hole_barrier_ev": 1.171, "insulator_gap_ev": 5.843, "density_g_cm3": 4.79, "optical_permittivity": 3.676}, "standard_errors_of_sampling": {"electron_barrier_ev": 0.161, "hole_barrier_ev": 0.117, "insulator_gap_ev": 0.128, "density_g_cm3": 0.037, "optical_permittivity": 0.026}, "partly_crystallised_but_counted_with_the_rest": {"stacks": "1 of 10", "cells_of_the_glass": "1 of 6"}, "definitions": "The barrier for holes is the channel's valence edge less the insulator's, and that for electrons is the insulator's conduction edge less the channel's. By our own rule, the glass's valence edge passes over one filled level for every 20 anions, which in oxides usually puts it 0.2 to 0.7 eV under the highest, and with nitrogen can put it further. Its conduction edge passes over up to as many empty levels that are spread over fewer than ten atoms.", "run_times": ["r²SCAN and HSE06 on the channel's crystal in our DFT code (4 atoms): 11 s on 16 vCPUs (Intel Xeon).", "melt, quench and vibrations of the glass with PET-MAD, 6 runs (100 atoms): 1,407 to 1,757 s each on 4 vCPUs (AMD EPYC).", "r²SCAN relaxation of the glass in our DFT code, 6 runs (100 atoms): 154 to 314 s each on 16 vCPUs (AMD EPYC).", "levels of the glass in our DFT code, once with HSE06 and twice with dielectric-dependent PBE0, 6 runs (100 atoms): 286 to 358 s each on 16 vCPUs (AMD EPYC, Intel Xeon).", "melt and quench of the insulator on the channel with PET-MAD, 10 runs (282 atoms): 1,292 to 1,798 s each on 16 vCPUs (AMD EPYC, Intel Xeon).", "r²SCAN relaxation of the stack in our DFT code, 10 runs (372 atoms): 326 to 646 s each on 16 vCPUs (AMD EPYC, Intel Xeon)."]}